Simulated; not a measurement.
{"formula": "ZnInP", "space_group": "R-3m", "property": "plasma frequency and Fermi velocity", "method": {"name": "r²SCAN", "program": "The DFT code and BoltzTraP2 26.3.1", "known_error": "In our tests on 28 metals, its plasma frequencies missed the measured ones by 13% in the median and were mostly too high, most of all in the magnets Fe and FeSn, at 1.7 and 2.6 times the measured."}, "notes": ["BoltzTraP2 interpolated the bands from 198 irreducible k-points. The sums over the Fermi surface are at 300 K, without spin–orbit coupling. The plasma frequency is Drude's, unscreened. All electrons are taken to have one mean free path λ, which isn't calculated. Correlations that make electrons heavier are left out."], "values": {"plasma_frequency_eV": 3.76, "rms_fermi_velocity_1e5_m_per_s": 7.55, "resistivity_times_mean_free_path_1e-16_ohm_m2": 27.9, "lowest_plasma_frequency_eV": 3.01, "highest_plasma_frequency_eV": 4.08, "resistivity_times_mean_free_path_along_best_axis_1e-16_ohm_m2": 24.2, "resistivity_times_mean_free_path_along_worst_axis_1e-16_ohm_m2": 40.3}, "structure": {"cell": {"a": 3.965, "c": 27.689}, "sites": [["Zn", "6c", 0, 0, 0.1353], ["In", "6c", 0, 0, 0.3744], ["P", "6c", 0, 0, 0.2269]], "relaxed_in": "r²SCAN", "starting_structure": "a calculated one from the Alexandria database"}, "ground_state": {"method": "r²SCAN", "program": "dft", "energy_above_hull_meV_per_atom": 105, "magnetic_order": "none"}, "notes_on_the_results": {"notes": ["The plasma frequency is 4.08 eV in the ab plane and 3.01 along c, with a root mean square of 3.76. On their own k-mesh, these sums have 0.20 states per eV and atom at the Fermi level.", "The resistivity times λ is 24.2 × 10⁻¹⁶ Ω m² in the ab plane and 40.3 along c, with a harmonic mean of 27.9."]}, "run_times": {"this_property": ["r²SCAN single point with band energies, 2 runs (6 atoms, 432 k-points): 11 s (bands at 80 k-points) and 12 s (bands at 198 k-points) on 4 vCPUs (Intel Xeon).", "r²SCAN single point with band energies (6 atoms, 432 k-points, bands at 320 k-points): 6 s on 16 vCPUs (AMD EPYC).", "BoltzTraP2, band interpolation and Boltzmann transport, 2 runs (6 atoms, 3 bands): 9 s (80 irreducible k-points) and 9 s (198 irreducible k-points) on 4 vCPUs (AMD EPYC).", "Together these used 4.3 vCPU-minutes."]}}